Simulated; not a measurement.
{"formula": "TiTa2Nb", "space_group": "F-43m", "property": "relaxed structure and formation energy", "method": {"name": "r²SCAN", "program": "dft", "known_error": "On alloys and other crystals with few anions or none in our tests, it missed measured formation enthalpies by 0.05 eV per atom and volumes by 1.5% on average. Its competing phases and elements may have used any of our builds. Put on one zero, their energies agreed within 0.13 meV per atom in nine of ten, but about one magnetic run in fifty ended in another state."}, "notes": ["A learned potential took the relaxation's first steps, and DFT finished it. No distortion of lower symmetry was looked for, except any that an order of spins or orbitals brings, so the crystal may be unstable against one.", "The values with spin–orbit coupling rest on a further run, with no atom moved and the spins started along c. All the others leave it out.", "The hull is built from a list of measured and predicted phases of these elements, in the same method. Most of those were relaxed by a learned potential and then loosely by DFT, which in a few left the potential's cell as it was.", "In our tests the cohesive energies of 22 transition metals missed by 0.4 eV per atom on average, and a compound carries its elements' errors in proportion.", "The states at the Fermi level are averaged over about 0.1 eV.", "A label such as Ta1 counts that element's sites, in the structure's order.", "The formation energy is relative to ω-Ti (lower in r²SCAN than its usual form), bcc Ta and bcc Nb.", "Our list of phases has no other structure of this formula, so none was compared.", "r²SCAN can give a metal moments that are too large, or that the real one lacks, and can choose the wrong order."], "values": {"formation_energy_eV_per_atom": 0.054, "energy_above_hull_meV_per_atom": 59, "cohesive_energy_eV_per_atom": 6.7, "band_gap_eV": 0.0, "states_at_fermi_level_per_eV_per_atom": 1.41, "unenhanced_sommerfeld_coefficient_mJ_per_K2_per_mol_of_atoms": 3.32, "density_g_per_cm3": 11.68, "volume_Å3_per_atom": 17.86, "magnetic_order": "ferromagnetic", "kind_of_order_is_decided_in_this_method": true, "net_moment_μB_per_formula_unit": 1.25, "formation_energy_with_spin_orbit_eV_per_atom": 0.051, "band_gap_with_spin_orbit_eV": 0.0, "states_at_fermi_level_with_spin_orbit_per_eV_per_atom": 1.41, "dimensions_of_bonding": 3, "is_polar": false, "nearest_neighbours_Å": {"Ta–Ta": 2.85, "Ti–Nb": 2.85, "Ti–Ta": 2.85}, "neighbours": {"Ti": "10 Ta (4 at 2.85 and 6 at 3.29 Å) and 4 Nb at 2.85 Å", "Ta1": "4 Ta at 2.85 Å, 4 Nb at 2.85 Å and 6 Ti at 3.29 Å", "Ta2": "4 Ti at 2.85 Å, 4 Ta at 2.85 Å and 6 Nb at 3.29 Å", "Nb": "4 Ti at 2.85 Å and 10 Ta (4 at 2.85 and 6 at 3.29 Å)"}, "lowest_mixture_of_other_formulas": [{"formula": "Ta2Nb3", "space_group": "C2/m", "share_of_atoms": 0.417, "formation_energy_eV_per_atom": -0.005, "structure_is_by_analogy": true}, {"formula": "Ta", "space_group": "P-42_1m", "share_of_atoms": 0.333, "formation_energy_eV_per_atom": -0.01, "lies_below_the_elements_reference": true, "structure_is_from": "the Materials Project"}, {"formula": "Ti", "share_of_atoms": 0.25}], "energy_above_that_mixture_meV_per_atom": 59}, "structure": {"cell": {"a": 6.587}, "sites": [["Ti", "4a", 0, 0, 0], ["Ta", "4b", 0.5, 0.5, 0.5], ["Ta", "4c", 0.25, 0.25, 0.25], ["Nb", "4d", 0.75, 0.75, 0.75]], "relaxed_in": "r²SCAN", "before_relaxation": {"source": "a calculated one from the Open Quantum Materials Database", "space_group": "F-43m", "cell": {"a": 6.587}, "sites": [["Ti", "4a", 0, 0, 0], ["Ta", "4b", 0.5, 0.5, 0.5], ["Ta", "4c", 0.25, 0.25, 0.25], ["Nb", "4d", 0.75, 0.75, 0.75]]}}, "run_times": {"relaxation_and_ground_state": ["The learned potential PET-MAD, first guess at the structure, which DFT may not use (4 atoms): 8 s on 4 vCPUs (AMD EPYC).", "r²SCAN single point, 6 runs: from 5 s (4 atoms, 5×5×5 k-mesh, spin-polarised) to 26 s (8 atoms, 432 k-points, spin-polarised, light settings) on 4 vCPUs (AMD EPYC), summing to 61 s.", "r²SCAN single point, 2 runs (16 atoms, spin-polarised): 22 s (256 k-points, light settings) and 63 s (1,024 k-points) on 16 vCPUs (AMD EPYC).", "r²SCAN relaxation, 2 runs (4 atoms, 8×8×8 k-mesh): 8 s (4 steps) and 12 s (spin-polarised, 2 steps) on 4 vCPUs (AMD EPYC).", "r²SCAN relaxation, 5 runs: from 12 s (4 atoms, 16×16×16 k-mesh, 5 steps) to 80 s (16 atoms, 1,024 k-points, spin-polarised, 4 steps) on 16 vCPUs, summing to 2.5 min.", "r²SCAN single point (8 atoms, 432 k-points, spin-polarised, light settings): 2.4 min on 4 vCPUs (AMD EPYC).", "r²SCAN single point (16 atoms, 216 k-points, spin-polarised, light settings): 89 s on 16 vCPUs (AMD EPYC).", "r²SCAN single point with band energies (4 atoms, 16×16×16 k-mesh, bands at 108 k-points, spin-polarised): 30 s on 4 vCPUs (AMD EPYC).", "r²SCAN single point with density of states (4 atoms, 2,000 k-points, spin-polarised): 17 s on 4 vCPUs (AMD EPYC).", "r²SCAN+SOC single point with density of states (4 atoms, 2,000 k-points): 38 s on 16 vCPUs (AMD EPYC).", "Together these used 1.9 vCPU-hours."]}}